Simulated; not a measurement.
{"formula": "PdPt3S4", "space_group": "P4_2/m", "property": "band gap", "method": {"name": "HSE06, without phonons or spin–orbit coupling, but for the values that name the coupling", "program": "dft", "known_error": "In our tests on nine compounds of Pd, Pt or Ir without moments, none an oxide, fluoride or chloride, HSE06 missed the measured gap by 0.3 eV on average, either way."}, "notes": ["HSE06's band edges were sought on its k-mesh, at points where the ground state's bands lie at or near their edges, and where its own levels pointed to a narrower gap. So a place that symmetry doesn't fix is usually taken from those bands, and is only rough.", "The change that spin–orbit coupling makes to the gap is from HSE06 made self-consistent with it.", "Coordinates of k are in the reciprocal axes of the conventional cell."], "structure": {"cell": {"a": 6.442, "c": 6.615}, "sites": [["Pd", "2c", 0, 0.5, 0], ["Pt", "2e", 0, 0, 0.25], ["Pt", "4j", 0.4724, 0.2565, 0], ["S", "8k", 0.1958, 0.3055, 0.2279]], "relaxed_in": "r²SCAN", "starting_structure": "a calculated one, made by putting other elements into a structure from the Materials Project or the Crystallography Open Database and relaxing it with the learned potential PET-OMat"}, "values": {"band_gap_eV": 1.26, "gap_type": "indirect", "valence_top_at": "Z", "conduction_bottom_at": "near k = (0, 0, 0.1)", "least_direct_gap_eV": 1.32, "least_direct_gap_at": "near k = (0, 0, 0.1)", "band_gap_with_spin_orbit_eV": 1.15, "gap_type_with_spin_orbit": "indirect, but nearly direct", "least_direct_gap_with_spin_orbit_eV": 1.16}, "ground_state": {"method": "r²SCAN", "program": "dft", "energy_above_hull_meV_per_atom": 23, "band_gap_eV": 0.47, "band_gap_with_spin_orbit_eV": 0.37, "magnetic_order": "none"}, "notes_on_the_results": {"notes": ["The coupling changes the ground state's gap, and its direct gaps on average, by so little that the bands are taken not to be inverted by it."]}, "run_times": {"this_property": ["HSE06 single point with band energies, 2 runs (16 atoms): 27 s (54 k-points, bands at 8 k-points) and 29 s (3×3×3 k-mesh, bands at 9 k-points) on 16 vCPUs.", "HSE06+SOC single point with band energies (16 atoms, 54 k-points, bands at 3 k-points): 1.8 min on 32 vCPUs (AMD EPYC).", "Together these used 74 vCPU-minutes."]}}